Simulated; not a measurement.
{"formula": "RbC6O2Br4", "space_group": "P2_12_12_1", "property": "band gap", "method": {"name": "HSE06, without phonons or spin–orbit coupling", "program": "dft", "known_error": "We have no test on such magnets, and in our tests on 44 magnetic insulators of 3d metals HSE06 missed the measured gap by 0.7 eV on average."}, "notes": ["The least direct gap is taken within one spin.", "Coordinates of k are in the reciprocal axes of the conventional cell.", "The remaining notes are on the crystal's structure and ground state.", "r²SCAN can choose the wrong magnetic order, or give one to a crystal that really has none."], "caution": "The crystal's structure or ground state is in some doubt; see the notes after the results.", "values": {"band_gap_eV": 1.31, "gap_type": "between opposite spins", "valence_top_at": "zone-boundary point k = (0.5, 0.5, 0)", "conduction_bottom_at": "zone-boundary point k = (0.5, 0, 0)", "least_direct_gap_eV": 2.51, "least_direct_gap_at": "zone-boundary point k = (0.5, 0, 0)", "sizes_of_the_largest_moments_within_atomic_spheres_μB": {"O": 0.13}}, "structure": {"cell": {"a": 4.439, "b": 13.962, "c": 17.449}, "sites": [["Rb", "4a", 0.2394, 0.0916, 0.3631], ["C", "4a", 0.0938, 0.5467, 0.8321], ["C", "4a", 0.096, 0.5769, 0.9065], ["C", "4a", 0.0899, 0.5596, 0.4421], ["C", "4a", 0.0965, 0.5909, 0.3679], ["C", "4a", 0.2464, 0.4602, 0.8075], ["C", "4a", 0.2434, 0.4731, 0.4667], ["O", "4a", 0.2426, 0.4321, 0.7393], ["O", "4a", 0.2372, 0.4436, 0.5345], ["Br", "4a", 0.1022, 0.2038, 0.1634], ["Br", "4a", 0.1051, 0.1168, 0.7452], ["Br", "4a", 0.1176, 0.1269, 0.9806], ["Br", "4a", 0.1129, 0.1877, 0.5614]], "relaxed_in": "r²SCAN", "starting_structure": "a measured one from the Crystallography Open Database"}, "ground_state": {"method": "r²SCAN", "program": "dft", "energy_above_hull_meV_per_atom": 343, "band_gap_eV": 0.6, "magnetic_order": "ferromagnetic", "kind_of_order_is_decided_in_this_method": false}, "notes_on_the_results": {"notes": ["The valence top is in the majority spin, and the conduction bottom in the other.", "At their nearest, the two edges' k-points lie 0.23 Å⁻¹ apart.", "The remaining notes are on the crystal's structure and ground state.", "The magnetic order is undecided, since a rougher run with opposed spins, which are slight within the atomic spheres, ended near or below parallel spins and wasn't followed up."]}, "run_times": {"this_property": ["HSE06 single point with band energies (52 atoms, 6 k-points, bands at 6 k-points, spin-polarised): 1.8 min on 32 vCPUs (AMD EPYC)."]}}